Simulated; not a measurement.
{"formula": "MnFe6Al5", "space_group": "Cmmm", "property": "orbital make-up of the electronic states", "method": {"name": "r²SCAN, with Löwdin's projections of the states", "program": "our DFT code", "known_error": "In our tests on 61 crystals, our DFT code and VASP agreed within 0.05 eV on a centre and 1 point on a share nine times in ten, but another choice of orbitals often changes a share by 10 to 60% of itself, and typically moves a centre by 0.1 eV, or by 0.3 for an early metal's d and 0.7 for a metal's p."}, "notes": ["Our DFT code projects the states on free atoms' orbitals, made orthogonal by Löwdin's method, and our own script averages over energy, so counts and shares are approximate.", "A shell's centre is the mean energy of the middle 80% of its filled states, over all its element's atoms, and its marks are the means around their 10% and 90% points. Its count includes its share of the bonds, so a formally empty shell has one too.", "Energies are from the Fermi level, and states are counted down to −12 eV, or −17 for Al 3p. A shell may have gaps between its marks, so its centre is a mean and needn't be a level. Weight in a distant band can pull a mark far out, and the centre too.", "Densities of states are of both spins, and are converged to about 5%, except beside narrow peaks and in dips. Those at the Fermi level are averaged over about 0.1 eV, so beside a steep edge they take in its tail.", "The rest of the states lies in shells that aren't named, such as most elements' outer s, or in no orbital, as between the atoms. Most metals' empty p shells aren't projected on, so their neighbours' counts and shares take in part of that weight.", "The remaining notes are on the crystal's structure and ground state.", "r²SCAN puts the magnetic metals Cr, Fe and Co too low in energy beside many of their compounds, so one that has been made can seem unstable, most of all where that element is among its competing phases.", "r²SCAN can give a metal moments that are too large, or that the real one lacks, and can choose the wrong order."], "caution": "The crystal's structure or ground state is in some doubt; see the notes after the results.", "structure": {"cell": {"a": 4.28, "b": 12.821, "c": 5.503}, "sites": [["Mn", "2a", 0, 0, 0], ["Fe", "4l", 0, 0.5, 0.2628], ["Fe", "8n", 0, 0.1664, 0.2431], ["Al", "2d", 0, 0, 0.5], ["Al", "4i", 0, 0.3382, 0], ["Al", "4j", 0, 0.3296, 0.5]], "relaxed_in": "r²SCAN", "starting_structure": "a calculated one from the Alexandria database"}, "values": {"filled_shells": {"Mn 3d": {"electrons_per_atom": 5.7, "centre_eV": -2.55, "lower_mark_eV": -4.4, "upper_mark_eV": -0.7}, "Fe 3d": {"electrons_per_atom": 6.9, "centre_eV": -2.48, "lower_mark_eV": -4.4, "upper_mark_eV": -0.7}, "Al 3p": {"electrons_per_atom": 2.5, "centre_eV": -3.94, "lower_mark_eV": -7.7, "upper_mark_eV": -1.2}}, "states_at_the_fermi_level_per_eV_per_atom": 0.62, "mean_states_per_eV_per_atom_in_ranges_from_the_fermi_level": {"−1.5 to 0 eV": 0.88, "−0.3 to 0 eV": 0.6, "0 to 0.3 eV": 0.65, "0 to 1.5 eV": 0.68}, "shares_at_the_fermi_level_percent": {"Fe 3d": 71, "Al 3p": 11, "Mn 3d": 8, "the rest": 10}, "states_at_the_fermi_level_per_eV_per_atom_of_its_element": {"Mn 3d": 0.61, "Fe 3d": 0.88, "Al 3p": 0.17}}, "ground_state": {"method": "r²SCAN", "program": "our DFT code", "energy_above_hull_meV_per_atom": 108, "magnetic_order": "antiferromagnetic"}, "notes_on_the_results": {"notes": ["Within 1.5 eV of the Fermi level the density of states, per eV and atom and averaged over about 0.1 eV, is highest (1.51) at −1.05 eV. Within 1.5 eV of the Fermi level it is lowest (0.41) at the upper end of that range.", "The remaining notes are on the crystal's structure and ground state.", "Against the structure on which the magnetic orders were first compared, the lowest one's relaxation strains the crystal by up to 1.6% and shifts atoms by up to 0.14 Å."]}, "run_times": {"this_property": ["Our DFT code, r²SCAN single point with density of states (24 atoms, 168 k-points, 900-point k-mesh for the density of states, spin-polarised): 59 s on 16 vCPUs (AMD EPYC)."]}}